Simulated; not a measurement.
{"formula": "Na2CdUS4", "space_group": "P2/m", "property": "relaxed structure and formation energy", "method": {"name": "r²SCAN", "program": "dft", "known_error": "On compounds of Pa to Cm in our tests, with or without rVV10, it missed over 50 measured formation enthalpies by 0.07 to 0.08 eV per atom and 147 volumes by 2.2% on average. Its competing phases and elements may have used any of our builds. Put on one zero, their energies agreed within 0.13 meV per atom in nine of ten, but about one magnetic run in fifty ended in another state."}, "notes": ["A learned potential took the relaxation's first steps, and DFT finished it. No distortion of lower symmetry was looked for, except any that an order of spins or orbitals brings, so the crystal may be unstable against one.", "The hull is built from a list of measured and predicted phases of these elements, in the same method. Most of those were relaxed by a learned potential and then loosely by DFT, which in a few left the potential's cell as it was.", "In our tests the cohesive energies of Th to Cm missed by up to 1 eV per atom.", "A label such as Na1 counts that element's sites, in the structure's order.", "The formation energy is relative to bcc Na, hcp Cd, α-U and orthorhombic S₈.", "Our list of phases has no other structure of this formula, so none was compared.", "A partly filled 5f shell has several states in r²SCAN, and a calculation can end in one that is up to 0.1 eV per atom above the lowest, with another gap and another ranking of the magnetic orders.", "The moments on uranium are the spins alone, without the orbital moment, which opposes the spin and is usually as large or larger. The real moments on uranium, and their order, may be quite different, or they may vanish.", "Uranium has no stable isotope, so this crystal is radioactive.", "r²SCAN can choose the wrong magnetic order, or give one to a crystal that really has none."], "caution": "Some of these results are doubtful; see the notes after them.", "structure": {"cell": {"a": 6.707, "b": 4.011, "c": 7.056, "beta": 109.34}, "sites": [["Na", "1a", 0, 0, 0], ["Na", "1e", 0.5, 0.5, 0], ["Cd", "1f", 0, 0.5, 0.5], ["U", "1g", 0.5, 0, 0.5], ["S", "2m", 0.2452, 0, 0.7237], ["S", "2n", 0.2627, 0.5, 0.2654]], "relaxed_in": "r²SCAN", "before_relaxation": {"source": "a calculated one from the Alexandria database", "space_group": "P2/m", "cell": {"a": 6.773, "b": 3.978, "c": 7.12, "beta": 109.53}, "sites": [["Na", "1a", 0, 0, 0], ["Na", "1e", 0.5, 0.5, 0], ["Cd", "1f", 0, 0.5, 0.5], ["U", "1g", 0.5, 0, 0.5], ["S", "2m", 0.2454, 0, 0.7215], ["S", "2n", 0.2683, 0.5, 0.2667]]}}, "values": {"formation_energy_eV_per_atom": -1.456, "energy_above_hull_meV_per_atom": 36, "cohesive_energy_eV_per_atom": 4.02, "band_gap_eV": 0.59, "gap_is_direct": false, "least_direct_gap_eV": 0.71, "density_g_per_cm3": 4.87, "volume_Å3_per_atom": 22.38, "magnetic_order": "ferromagnetic", "kind_of_order_is_decided_in_this_method": false, "net_moment_μB_per_formula_unit": 2.0, "dimensions_of_bonding": 3, "is_polar": false, "nearest_neighbours_Å": {"U–S": 2.68, "Cd–S": 2.74, "Na–S": 2.83}, "neighbours": {"Na1": "6 S (4 at 2.91 and 2 at 2.94 Å) [NaS₆ octahedron, angles 86 to 94°]", "Na2": "6 S (2 at 2.83 and 4 at 2.92 Å) [NaS₆ octahedron, angles 84 to 96°]", "Cd": "6 S (4 at 2.74 and 2 at 2.79 Å) [CdS₆ octahedron, angles 86 to 94°]", "U": "6 S (2 at 2.68 and 4 at 2.75 Å) [US₆ octahedron, angles 86 to 94°]", "S1": "1 U at 2.68 Å, 2 Cd at 2.74 Å and 3 Na (2 at 2.92 and 1 at 2.94 Å)", "S2": "2 U at 2.75 Å, 1 Cd at 2.79 Å and 3 Na (1 at 2.83 and 2 at 2.91 Å)"}, "shortest_distances_of_other_pairs_Å": {"Na–Na": 3.91, "Cd–U": 3.91, "Na–Cd": 3.98, "Na–U": 3.98}, "lowest_mixture_of_other_formulas": [{"formula": "Na2US3", "space_group": "C2/m", "share_of_atoms": 0.75, "formation_energy_eV_per_atom": -1.719, "structure_is_from": "the Materials Project"}, {"formula": "CdS", "space_group": "P6_3mc", "share_of_atoms": 0.25, "formation_energy_eV_per_atom": -0.81, "structure_is_from": "the Materials Project"}], "energy_above_that_mixture_meV_per_atom": 36}, "notes_on_the_results": {"notes": ["Another state ties with parallel spins, which are shown by convention.", "Through its 6 S, Na1 shares edges with 6 Na, 4 Cd and 2 U, and corners with 6 U. Through its 6 S, Na2 shares edges with 6 Na, 2 Cd and 4 U, and corners with 6 Cd. Through its 6 S, Cd shares edges with 6 Na, 2 Cd and 4 U, and corners with 6 Na. Through its 6 S, U shares edges with 6 Na, 4 Cd and 2 U, and corners with 6 Na.", "The magnetic order is undecided, since the lowest states are too close to rank with confidence.", "The magnetic order is in doubt, since the runs that ranked the orders may have filled the orbitals differently.", "The band gap is indirect, from the zone-boundary point k = (0.5, 0, 0) to the zone-boundary point k = (0, 0.5, 0.5). Both edges of the gap belong to the majority spin. The least direct gap within one spin lies at the zone-boundary point k = (0.5, 0, −0.5). r²SCAN puts the filled 5f levels of uranium too high and the empty ones too low, so the real gap may be much wider than r²SCAN's. Here k is in the reciprocal axes of the conventional cell.", "Its bands and formation energy have no values with spin–orbit coupling, since the further runs for that didn't find the crystal's gap again, even without the coupling. Those runs have no gap, with the coupling or without it."]}, "run_times": {"relaxation_and_ground_state": ["The learned potential PET-OMat, first guess at the structure, which DFT may not use (8 atoms): 8 s on 4 vCPUs (AMD EPYC).", "r²SCAN single point, 7 runs (8 atoms): from 9 s (96 k-points, light settings) to 28 s (120 k-points, spin-polarised, light settings) on 4 vCPUs (Intel Xeon), summing to 2.1 min.", "r²SCAN single point, 10 runs (spin-polarised): from 7 s (16 atoms, 60 k-points, light settings) to 25 s (16 atoms, 120 k-points) on 16 vCPUs, summing to 2.3 min.", "r²SCAN relaxation, 3 runs (spin-polarised): from 1.8 min (16 atoms, 60 k-points, 2 steps) to 3.9 min (8 atoms, 240 k-points, 9 steps) on 16 vCPUs (Intel Xeon), summing to 9.4 min.", "r²SCAN single point, 2 runs (16 atoms, 120 k-points, spin-polarised): 3.4 to 4.7 min each on 16 vCPUs (Intel Xeon).", "r²SCAN single point with band energies, 2 runs (8 atoms, 240 k-points, spin-polarised): 17 s (bands at 59 k-points) and 20 s (bands at 218 k-points) on 16 vCPUs (Intel Xeon).", "r²SCAN single point with band energies (8 atoms, 60 k-points, bands at 16 k-points, spin-polarised): 23 s on 4 vCPUs (Intel Xeon).", "r²SCAN+SOC single point with band energies (8 atoms, 60 k-points, bands at 16 k-points): 18 s on 16 vCPUs (Intel Xeon).", "Together these used 5.7 vCPU-hours."]}}